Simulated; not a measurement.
{"formula": "Ba2ErCu4O8", "space_group": "Cmmm", "property": "electric field gradients and quadrupole couplings", "method": {"name": "r²SCAN", "program": "our DFT code", "known_error": "In our tests on 74 crystals, none a known magnet or with a U, 83 quadrupole couplings lay typically 10% from the measured ones, but small ones can be far off, and in four salts with nearly degenerate d orbitals Fe's Mössbauer splittings were mostly 1.6 to 3 times too large."}, "notes": ["The gradients are for atoms at rest. Vzz is the tensor's principal value of largest size. A coupling is the size of eQVzz/h, for the isotope's tabulated quadrupole moment Q (Stone, IAEA, INDC(NDS)-0833, 2021). A site's number counts its element's sites in the structure's order.", "The gradients are those of the magnetic state, whose order, uneven filling of the orbitals or slight distortion can give a site a gradient or an asymmetry that the structure's symmetry forbids. Where it makes a site's atoms differ, the largest is given. An NQR line leaves out the hyperfine field of that order, which would split it.", "In our tests on five metals of lanthanides with 4f in the core, each relaxed in both codes, our DFT code's and VASP's gradients at atoms other than the lanthanide and Pt differed by up to a quarter, and small ones and their asymmetries by more.", "Any hyperfine field from the 4f moments of Er is left out.", "The remaining notes are on the crystal's structure and ground state.", "Er is calculated as trivalent, with its 4f electrons held in the core, so their moment and levels are left out. Its PAW file is pslibrary's, regenerated with an added f projector that was set by agreement with VASP.", "Without a U, r²SCAN can turn an insulating oxide or halide with moments into a metal.", "r²SCAN can give a metal moments that are too large, or that the real one lacks, and can choose the wrong order."], "caution": "Some of these results are doubtful; see the notes after them.", "structure": {"cell": {"a": 3.845, "b": 27.068, "c": 3.841}, "sites": [["Ba", "4i", 0, 0.1348, 0], ["Er", "2a", 0, 0, 0], ["Cu", "4j", 0, 0.2873, 0.5], ["Cu", "4j", 0, 0.44, 0.5], ["O", "4i", 0, 0.4483, 0], ["O", "4j", 0, 0.0515, 0.5], ["O", "4j", 0, 0.2181, 0.5], ["O", "4j", 0, 0.3545, 0.5]], "relaxed_in": "r²SCAN", "starting_structure": "a calculated one from the Materials Project"}, "values": {"sites": {"Ba": {"Vzz_1e21_V_per_m2": 10.8, "asymmetry": 0.59, "isotope": "137Ba", "quadrupole_coupling_size_MHz": 61.6, "highest_NQR_line_MHz": 32.5}, "Er": {"Vzz_1e21_V_per_m2": null}, "Cu1": {"Vzz_1e21_V_per_m2": 6.17, "asymmetry": 0.69, "Vzz_axis": "along a (towards a neighbouring O)", "isotope": "63Cu", "quadrupole_coupling_size_MHz": 32.8, "highest_NQR_line_MHz": 17.7}, "Cu2": {"Vzz_1e21_V_per_m2": -6.68, "asymmetry": 0.05, "Vzz_axis": "along b", "isotope": "63Cu", "quadrupole_coupling_size_MHz": 35.6, "highest_NQR_line_MHz": 17.8}, "O1": {"Vzz_1e21_V_per_m2": 10.9, "asymmetry": 0.19, "isotope": "17O", "quadrupole_coupling_size_MHz": 6.74, "highest_NQR_line_MHz": 2.01}, "O2": {"Vzz_1e21_V_per_m2": 11.0, "asymmetry": 0.17, "isotope": "17O", "quadrupole_coupling_size_MHz": 6.78, "highest_NQR_line_MHz": 2.02}, "O3": {"Vzz_1e21_V_per_m2": 11.3, "asymmetry": 0.9, "isotope": "17O", "quadrupole_coupling_size_MHz": 7.0, "highest_NQR_line_MHz": 1.88}, "O4": {"Vzz_1e21_V_per_m2": 12.1, "asymmetry": 0.21, "isotope": "17O", "quadrupole_coupling_size_MHz": 7.52, "highest_NQR_line_MHz": 2.24}}}, "ground_state": {"method": "r²SCAN", "program": "our DFT code", "energy_above_hull_meV_per_atom": 0, "magnetic_order_without_4f_moments": "antiferromagnetic"}, "notes_on_the_results": {"notes": ["In 10²¹ V/m², Vzz comes out as −2.43 (asymmetry 0.60) at Er. That isn't given as a value, since the 4f electrons are frozen as a round shell, which leaves out their own gradient.", "By Löwdin's projections, Cu1's d orbitals hold 9.28 electrons, and dxy + dx²−y² − (dxz + dyz)/2 − dz² is +0.23, with z along the axis of Vzz; Cu2's d orbitals hold 9.31 electrons, and dxy + dx²−y² − (dxz + dyz)/2 − dz² is −0.47, with z along the axis of Vzz. These counts move charge from anions to cations, so they compare only between sites with like neighbours, and to about 0.03 electron. A positive imbalance makes Vzz more positive, but uneven p orbitals, which aren't counted, often outweigh it.", "At Ba, O1, O2, O3 and O4, a coarser mesh of k-points may change the gradient by up to a quarter, or by 0.04 × 10²¹ V/m² where it is small.", "Where the asymmetry is near 1, Vzz's sign and axis say little."]}, "run_times": {"this_property": ["Our DFT code, r²SCAN single point with electric field gradients, 2 runs (30 atoms, spin-polarised): 1.8 min (147 k-points) and 2.8 min (288 k-points) on 16 vCPUs (AMD EPYC).", "Our DFT code, r²SCAN single point (30 atoms, 242 k-points, spin-polarised): 3.6 min on 16 vCPUs (AMD EPYC).", "Together these used 2.2 vCPU-hours."]}}